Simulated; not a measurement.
{"formula": "Gd0.375Y0.625VO3", "space_group": "Pnma", "property": "random alloy", "of": {"alloy": "Gd1-xYxVO3", "x": 0.625}, "method": {"name": "r²SCAN+U (U = 1 eV on V) on a special quasirandom cell of 80 atoms, at 0 K and without the entropy of mixing; the gap is HSE06's without spin–orbit coupling, from that cell's highest filled level to its lowest empty one", "program": "The DFT code, and icet 4.0 for the arrangement", "known_error": "In our tests on seven magnetic oxides of Ti or V, HSE06's gap was 0.9 to 2.2 eV wider than the measured one."}, "notes": ["The gap is that of one small arrangement, whose outermost levels may lie on a few atoms, so it can differ in a larger cell.", "r²SCAN+U can choose the wrong magnetic order for an end member, or give one to a crystal that really has none.", "The distances are means over each shared site's 8 nearest atoms."], "values": {"band_gap_eV": 2.38, "mixing_energy_meV_per_atom": 0.7, "interaction_parameter_eV_per_shared_site": 0.015, "formation_energy_eV_per_atom": -3.267, "net_spin_moment_μB_per_atom": 0.12, "mean_sizes_of_spin_moments_in_atomic_spheres_μB": {"Gd": 6.83, "V": 1.52}, "density_g_per_cm3": 6.23, "volume_Å3_per_atom": 11.38, "volume_above_vegards_law_percent": 0.0, "mean_nearest_neighbour_distances_Å": {"Gd–O": 2.45, "Y–O": 2.43}}, "structure": {"cell": {"a": 5.691, "b": 7.555, "c": 5.294}, "sites": [[{"Gd": 0.375, "Y": 0.625}, "4c", 0.0699, 0.25, 0.4812], ["V", "4a", 0, 0, 0], ["O", "4c", 0.4584, 0.25, 0.611], ["O", "8d", 0.1901, 0.5554, 0.6965]], "relaxed_in": "r²SCAN+U", "starting_structure": "one between the relaxed GdVO3 and YVO3, both begun in the structure of GdVO3, which is a calculated one from the Materials Project"}, "ground_state": {"method": "r²SCAN+U", "program": "dft", "energy_above_hull_meV_per_atom": 1}, "notes_on_the_results": {"notes": ["The cell's spins were started in the ferrimagnetic order that was found for GdVO3, but any on Y as they lie in YVO3, with its ions' orbitals filled as in the end members. No other start was tried, so a lower state may exist, and a real alloy's spins may be disordered. The mixing energy is taken from each end member's own lowest state, which for YVO3 is ferromagnetic.", "Of its spins, 16 of the 16 on V ended against the net moment, and none had turned over.", "The structure is the supercell's average, in GdVO3's symmetry, and the atoms lie up to 0.03 Å from its sites. A learned potential took the relaxation's first steps, and DFT finished it.", "The formation energy is relative to ferromagnetic hcp Gd, hcp Y (ferromagnetic in r²SCAN, unlike the real metal; the moments lower that metal by about 40 meV per Y atom), V's fitted energy and O₂'s fitted energy."]}, "run_times": {"this_property": ["r²SCAN+U single point, 12 runs (20 atoms, spin-polarised): from 8 s (24 k-points, light settings) to 2.1 min (180 k-points) on 4 vCPUs, summing to 13 min.", "r²SCAN+U single point, 33 runs (spin-polarised, light settings): from 15 s to 1.8 min (both of those: 20 atoms, 90 k-points) on 16 vCPUs, summing to 22 min.", "r²SCAN+U search for the lowest filling of the orbitals, 4 runs (20 atoms, 18 k-points, spin-polarised, light settings): 36 s to 13 min each on 4 vCPUs, summing to 22 min.", "r²SCAN+U relaxation, 2 runs (20 atoms, spin-polarised): 80 s (36 k-points, 9 steps) and 5.1 min (180 k-points, 5 steps) on 4 vCPUs (Intel Xeon).", "r²SCAN+U relaxation (20 atoms, 90 k-points, spin-polarised, 4 steps): 23 s on 16 vCPUs (AMD EPYC).", "r²SCAN+U single point with band energies (20 atoms, 180 k-points, bands at 117 k-points, spin-polarised): 4 s on one H100 GPU.", "r²SCAN+U single point with band energies (20 atoms, 180 k-points, bands at 42 k-points, spin-polarised): 88 s on 4 vCPUs (Intel Xeon Platinum 8488C).", "The learned potential PET-OMat, first guess at the structure, which DFT may not use (20 atoms): 10 s on 4 vCPUs (AMD EPYC).", "r²SCAN+U single point, 10 runs (20 atoms): from 11 s (90 k-points, light settings) to 43 s (96 k-points, spin-polarised, light settings) on 4 vCPUs (AMD EPYC), summing to 4.8 min.", "r²SCAN+U single point, 24 runs (spin-polarised): from 16 s (20 atoms, 90 k-points, light settings) to 6.1 min (80 atoms, 48 k-points) on 16 vCPUs, summing to 26 min.", "r²SCAN+U relaxation, 4 runs (spin-polarised): from 24 s (20 atoms, 36 k-points, 8 steps) to 6.9 min (80 atoms, 3×3×3 k-mesh, 6 steps) on 16 vCPUs, summing to 8.8 min.", "r²SCAN+U single point with band energies, 5 runs (spin-polarised): from 17 s (20 atoms, 200 k-points, bands at 24 k-points) to 11 min (80 atoms, 48 k-points, bands at 60 k-points) on 16 vCPUs (AMD EPYC), summing to 30 min.", "The learned potential PET-OMat, relaxations of the shaken end members, with the choice of their supercell (80 atoms): 34 s on 4 vCPUs (AMD EPYC).", "icet and the learned potential PET-OMat, search for a special quasirandom structure, and its relaxation to start DFT from (80 atoms): 33 s on 4 vCPUs (AMD EPYC).", "HSE06 single point with band energies (80 atoms, 8 k-points, bands at 3 k-points, spin-polarised): 10 min on 32 vCPUs (AMD EPYC).", "Together these used 32 vCPU-hours and 4 s of an H100.", "Its runs, timed or not, include those on its pure end members."]}}